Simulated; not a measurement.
{"formula": "FeV2(PO4)3", "space_group": "P-1", "property": "orbital make-up of the electronic states", "method": {"name": "r²SCAN+U (U = 2.5 eV on Fe and 1 eV on V), with Löwdin's projections of the states", "program": "our DFT code", "known_error": "In our tests on eleven compounds of Cr to Ni, VASP's U, which acts on other orbitals than our DFT code's, gave the d states 1 to 9 points more of the valence edge, in one made the lowest empty state another band's, and moved the d states' centre up by up to 0.4 eV and the anion's p down by up to 0.6 in the five where those were compared, while another choice of orbitals often changes a share by 10 to 60% of itself."}, "notes": ["Our DFT code projects the states on free atoms' orbitals, made orthogonal by Löwdin's method, and our own script averages over energy, so counts and shares are approximate.", "A shell's centre is the mean energy of the middle 80% of its filled states, over all its element's atoms, and its marks are the means around their 10% and 90% points. Its count includes its share of the bonds, so a formally empty shell has one too.", "What a shell has below the lowest energy that is counted, as in the 2s bands of N, O and F, is left out, so its count can be short.", "Energies are from the valence-band top, and states are counted down to −12 eV. A shell may have gaps between its marks, so its centre is a mean and needn't be a level. Weight in a distant band can pull a mark far out, and the centre too.", "The U lowers the filled states of the shell that it acts on and raises the empty ones, so these figures depend on its size.", "The shares of the highest filled and the lowest empty state are means over any states that are degenerate with them. Those within 0.3 eV can differ, since a flatter band nearby can outweigh that state.", "The rest of the states lies in shells that aren't named, such as most elements' outer s, or in no orbital, as between the atoms. Most metals' empty p shells aren't projected on, so their neighbours' counts and shares take in part of that weight.", "The remaining notes are on the crystal's structure and ground state.", "In our tests on oxides, the gap in r²SCAN with a U missed measured ones by 0.5 eV on average, and was about as often too wide as too narrow.", "r²SCAN+U can choose the wrong magnetic order, or give one to a crystal that really has none.", "With a U, an order of the d orbitals can distort a crystal far more than it really does."], "caution": "The crystal's structure or ground state is in some doubt; see the notes after the results.", "structure": {"cell": {"a": 8.398, "b": 8.428, "c": 8.514, "alpha": 60.48, "beta": 60.77, "gamma": 60.94}, "sites": [["Fe", "1a", 0, 0, 0], ["Fe", "1h", 0.5, 0.5, 0.5], ["V", "2i", 0.1429, 0.14, 0.1394], ["V", "2i", 0.3549, 0.357, 0.3569], ["P", "2i", 0.0419, 0.7497, 0.4584], ["P", "2i", 0.2514, 0.5402, 0.9574], ["P", "2i", 0.4588, 0.042, 0.7478], ["O", "2i", 0.0038, 0.8061, 0.6179], ["O", "2i", 0.0506, 0.9128, 0.2639], ["O", "2i", 0.0915, 0.7367, 0.9448], ["O", "2i", 0.1185, 0.3201, 0.5008], ["O", "2i", 0.1913, 0.3827, 0.9871], ["O", "2i", 0.2404, 0.5882, 0.4337], ["O", "2i", 0.2613, 0.0512, 0.9057], ["O", "2i", 0.3176, 0.493, 0.1189], ["O", "2i", 0.3856, 0.9926, 0.1869], ["O", "2i", 0.4173, 0.5608, 0.7627], ["O", "2i", 0.4416, 0.2409, 0.5843], ["O", "2i", 0.4938, 0.1172, 0.3223]], "relaxed_in": "r²SCAN+U (U = 2.5 eV on Fe and 1 eV on V)", "starting_structure": "a calculated one from the Materials Project"}, "values": {"filled_shells": {"Fe 3d": {"electrons_per_atom": 6.1, "centre_eV": -4.09, "lower_mark_eV": -6.7, "upper_mark_eV": -1.0}, "V 3d": {"electrons_per_atom": 3.0, "centre_eV": -3.56, "lower_mark_eV": -8.2, "upper_mark_eV": -0.2}, "P 3p": {"electrons_per_atom": 1.0, "centre_eV": -7.05, "lower_mark_eV": -8.3, "upper_mark_eV": -4.1}, "O 2p": {"electrons_per_atom": 5.0, "centre_eV": -4.85, "lower_mark_eV": -8.5, "upper_mark_eV": -2.4}}, "shares_within_0.3_eV_of_the_valence_band_top_percent": {"V 3d": 73, "O 2p": 22, "P 3p": 2, "the rest": 3}, "shares_within_0.3_eV_of_the_conduction_band_bottom_percent": {"V 3d": 74, "O 2p": 22, "P 3p": 1, "the rest": 3}, "shares_of_the_highest_filled_state_percent": {"V 3d": 69, "O 2p": 28, "P 3p": 1, "Fe 3d": 1, "the rest": 2}, "shares_of_the_lowest_empty_state_percent": {"V 3d": 76, "O 2p": 19, "P 3p": 1, "the rest": 3}, "other_spins_edge_below_the_valence_band_top_eV": 0.61, "other_spins_edge_above_the_conduction_band_bottom_eV": 1.03, "top_and_bottom_have_opposite_spins": false}, "ground_state": {"method": "r²SCAN+U", "program": "our DFT code", "energy_above_hull_meV_per_atom": 21, "magnetic_order": "ferromagnetic"}, "notes_on_the_results": {"notes": ["The remaining notes are on the crystal's structure and ground state.", "The crystal's relaxation began in space group R-3c with 36 atoms in the primitive cell, and didn't keep that symmetry.", "The electrons with a U may settle in several states, and this is the lowest that a search found in this cell."]}, "run_times": {"this_property": ["Our DFT code, r²SCAN+U single point with density of states (36 atoms, 100 k-points, 8×8×8 k-mesh for the density of states, spin-polarised): 6.4 min on 16 vCPUs (AMD EPYC)."]}}